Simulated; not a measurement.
{"formula": "BaSrCaMgSi2O8", "space_group": "P3m1", "property": "Seebeck coefficient against doping and temperature", "of": {"carriers": "electrons"}, "method": {"name": "Boltzmann equation at a constant relaxation time, on r²SCAN's bands with spin–orbit coupling", "program": "The DFT code and BoltzTraP2 26.3.1", "known_error": "In our only tests with gaps over 1 eV in r²SCAN, on three oxides and TiCoSb, whose gaps reach 2.2 eV, it fell short of all 14 measured coefficients, typically by a third."}, "notes": ["BoltzTraP2 interpolated the bands from 129 k-points that symmetry leaves distinct, and misses further points near the edges by about 1 meV.", "Each mass is that of one parabolic band with as many electrons and the same conductivity or Seebeck coefficient.", "The values without an axis are for grains of all orientations side by side.", "While one sign of carrier conducts, the coefficient depends on how the relaxation time changes with energy, and not on its length. The second set of values has scattering in proportion to the density of states, which in doped crystals missed measurements by more, nearly always falling short, and sometimes had the wrong sign.", "Doping only moves the Fermi level in the static crystal's bands, which is crude at 10²¹ per cm³. Phonon drag and polarons are left out, and whether the crystal can be so doped or so heated isn't calculated.", "The remaining notes are on the crystal's structure and ground state.", "The gap in r²SCAN is typically 20 to 30% too narrow, by our tests."], "caution": "Some of these results are doubtful; see the notes after them.", "structure": {"cell": {"a": 5.463, "c": 6.908}, "sites": [["Ba", "1a", 0, 0, 0], ["Sr", "1b", "1/3", "2/3", 0.3441], ["Ca", "1c", "2/3", "1/3", 0.6645], ["Mg", "1a", 0, 0, 0.5009], ["Si", "1b", "1/3", "2/3", 0.7739], ["Si", "1c", "2/3", "1/3", 0.2262], ["O", "1b", "1/3", "2/3", 0.0046], ["O", "1c", "2/3", "1/3", 0.9923], ["O", "3d", 0.1747, 0.8253, 0.6783], ["O", "3d", 0.8247, 0.1753, 0.3231]], "relaxed_in": "r²SCAN", "starting_structure": "a calculated one from the Materials Project"}, "values": {"net_doping_per_cm3": [1e+18, 1e+19, 1e+20, 1e+21], "seebeck_coefficient_microvolt_per_K": {"300 K": [-389, -200, -63, null], "600 K": [-480, -285, -117, -71], "900 K": [-541, -345, -169, -99]}, "seebeck_coefficient_with_scattering_by_density_of_states_microvolt_per_K": {"300 K": [-339, -157, -40, null], "600 K": [-429, -236, -76, 62], "900 K": [-481, -285, -106, 43]}, "seebeck_coefficient_by_axis_microvolt_per_K": {"a": {"300 K": [-389, -200, -63, null], "600 K": [-481, -286, -117, -69], "900 K": [-542, -345, -168, -97]}, "c": {"300 K": [-388, -199, -61, null], "600 K": [-479, -284, -116, -78], "900 K": [-541, -345, -170, -103]}}, "conductivity_over_relaxation_time_1e18_per_ohm_m_s": {"300 K": [0.063, 0.62, 5.9, null], "600 K": [0.061, 0.6, 5.8, 32], "900 K": [0.057, 0.56, 5.3, 31]}, "conductivity_over_relaxation_time_by_axis_1e18_per_ohm_m_s": {"a": {"300 K": [0.069, 0.68, 6.5, null], "600 K": [0.067, 0.66, 6.4, 35], "900 K": [0.062, 0.62, 5.8, 33]}, "c": {"300 K": [0.051, 0.5, 4.7, null], "600 K": [0.049, 0.48, 4.5, 27], "900 K": [0.045, 0.45, 4.2, 26]}}, "fermi_level_above_the_conduction_band_bottom_eV": {"300 K": [-0.05, 0.02, 0.17, null], "600 K": [-0.16, -0.03, 0.15, 0.49], "900 K": [-0.29, -0.11, 0.12, 0.46]}, "conductivity_mass_in_electron_masses": {"300 K": [0.45, 0.45, 0.48, null], "600 K": [0.46, 0.47, 0.49, 0.88], "900 K": [0.5, 0.5, 0.53, 0.91]}, "seebeck_mass_in_electron_masses": {"300 K": [0.44, 0.44, 0.46, null], "600 K": [0.45, 0.45, 0.47, 1.2], "900 K": [0.48, 0.49, 0.52, 1.2]}, "highest_power_factor_over_relaxation_time_1e10_W_per_m_K2_s": {"300 K": 4.9, "600 K": 16, "900 K": 30}, "doping_at_that_power_factor_per_cm3": {"300 K": 9e+20, "600 K": 1e+21, "900 K": 1e+21}, "seebeck_coefficient_at_that_power_factor_microvolt_per_K": {"300 K": -40, "600 K": -71, "900 K": -99}, "with_a_coefficient_of_at_least_100_microvolt_per_K": {"highest_power_factor_over_relaxation_time_1e10_W_per_m_K2_s": {"300 K": 2.8, "600 K": 7.9, "900 K": 29}, "doping_at_that_power_factor_per_cm3": {"300 K": 3e+19, "600 K": 9e+19, "900 K": 9e+20}, "seebeck_coefficient_at_that_power_factor_microvolt_per_K": {"300 K": -131, "600 K": -126, "900 K": -100}}, "gap_of_these_bands_eV": 5.73}, "ground_state": {"method": "r²SCAN", "program": "dft", "energy_above_hull_meV_per_atom": 14, "magnetic_order": "none"}, "notes_on_the_results": {"notes": ["The bands have a gap of 5.73 eV, against a gap of 5.74 eV without spin–orbit coupling.", "Within 0.3 eV of their bottom, the conduction bands have minima at Γ (one valley).", "A null Seebeck coefficient at one doping is where the Fermi level would lie over 0.5 eV beyond the gap, which wasn't calculated.", "The highest power factor is sought among the dopings of 10¹⁷ to 10²¹ per cm³ that give the coefficient the carriers' own sign, and leave the Fermi level within 0.5 eV of the gap. At 300, 600 and 900 K it is still rising at one of those limits. At 300, 600 and 900 K its coefficient is under 100 μV/K in size, so the carriers' own conduction of heat would leave a poor thermoelectric."]}, "run_times": {"this_property": ["r²SCAN+SOC single point with band energies, 3 runs (14 atoms, 72 k-points): from 14 s (bands at 18 k-points) to 36 s (bands at 38 k-points) on 16 vCPUs, summing to 75 s.", "BoltzTraP2, band interpolation and Boltzmann transport (14 atoms, 28 bands, 129 irreducible k-points): 8 s on 4 vCPUs (AMD EPYC).", "BoltzTraP2, band interpolation and search for valleys (14 atoms, 28 bands, 129 irreducible k-points): 3 s on 4 vCPUs (AMD EPYC).", "Together these used 21 vCPU-minutes."]}}